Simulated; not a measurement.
{"formula": "Eu5Si3H", "space_group": "I422", "property": "magnetic ground state among collinear orders", "method": {"name": "r²SCAN", "program": "dft", "known_error": "On compounds whose moments are Eu's in our tests, it told rightly whether a magnet has a net moment or is an antiferromagnet in 40 of 65, gave a net moment to 25 of the 51 antiferromagnets, and gave moments to all 6 that have no magnetic order. Its competing phases and elements may have used one too. Put on one zero, their energies agreed within 0.13 meV per atom in nine of ten, but about one magnetic run in fifty ended in another state."}, "notes": ["The moments are spins alone, and a site's is that within a sphere whose radius is about 0.4 of its atom's shortest bond.", "A label such as Eu1 counts that element's sites, in the structure's order.", "r²SCAN can make the volume of a compound of divalent Eu 5% too small.", "r²SCAN puts europium's filled 4f states too high, which often closes a gap.", "r²SCAN can choose the wrong magnetic order in a metal."], "caution": "Some of these results are doubtful; see the notes after them.", "values": {"magnetic_order": "antiferromagnetic", "kind_of_order_is_decided_in_this_method": false, "net_moment_μB_per_formula_unit": 0.0, "site_moments_μB": {"Eu1": [6.85, -6.85], "Eu2": [6.58, -6.58], "Si1": [0.21, -0.21], "Si2": [0.16, -0.16]}, "list_of_orders": [{"order": "parallel spins", "energy_meV_per_magnetic_atom": 0}, {"order": "the ground state's order (spins opposed in none of the Eu–Eu pairs at 3.44 Å, half at 3.63 Å, none at 3.81 Å and all at 4.34 Å)", "energy_meV_per_magnetic_atom": 0.6}, {"order": "spins opposed in none of the Eu–Eu pairs at 3.44 Å, half at 3.63 Å, all at 3.81 Å and none at 4.34 Å", "energy_meV_per_magnetic_atom": 9.4}, {"order": "spins opposed in none of the Eu–Eu pairs at 3.44 Å, all at 3.63 Å, none at 3.81 Å and none at 4.34 Å", "energy_meV_per_magnetic_atom": 10.2}, {"order": "spins opposed in all of the Eu–Eu pairs at 3.44 Å, none at 3.63 Å, none at 3.81 Å and none at 4.34 Å", "energy_meV_per_magnetic_atom": 12.3}]}, "structure": {"cell": {"a": 7.859, "c": 14.661}, "sites": [["Eu", "4e", 0, 0, 0.2431], ["Eu", "16k", 0.1704, 0.3271, 0.3992], ["Si", "2a", 0, 0, 0], ["Si", "2b", 0, 0, 0.5], ["Si", "8j", 0.1088, 0.6088, 0.25], ["H", "4c", 0, 0.5, 0]], "relaxed_in": "r²SCAN", "starting_structure": "a calculated one from the Materials Project"}, "ground_state": {"method": "r²SCAN", "program": "dft", "energy_above_hull_meV_per_atom": 1}, "notes_on_the_results": {"notes": ["By their coarse meshes of k-points, the list's energies can be several meV off.", "The crystal's relaxation began in space group I4/mcm with 18 atoms in the primitive cell, and didn't keep that symmetry.", "The magnetic order is undecided, since the lowest states are too close to rank with confidence. One of them has a net moment of 34.2 μB per formula unit, and the values are for another. Spins are parallel out to 3.59 Å, and opposed in all of the Eu1–Eu2 pairs at 3.69 Å and in none of the Eu2–Eu2 pairs at 3.82 Å.", "This is the lowest state found from 17 collinear starts. The list's distances and energies, per Eu, are from rougher runs with fewer k-points, on the structure relaxed from parallel spins. With the two compared states relaxed and with the full k-points, this state lies 0.5 meV per Eu below parallel spins. The list leaves out further states, from +12.8 up."]}}